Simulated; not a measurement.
{"material": "Hf0.5Zr0.5O2 with La on 6.25% of the cation sites and F on 3.12% of the anion sites, stress-free", "series": ["Hf0.5Zr0.5O2 with 2 X on cation sites and 2 F on anion sites, in a cell of 32 formula units, stress-free: the element X changes", "Hf0.5Zr0.5O2 with n La on cation sites and n F on anion sites, in a cell of 32 formula units, stress-free: the number n changes", "Fluorite oxides with 2 La on cation sites and 2 F on anion sites, in a cell of 32 formula units, stress-free: the host changes", "Hf0.5Zr0.5O2 with 2 La on cation sites and 2 X on anion sites, in a cell of 32 formula units, stress-free: the element X changes"], "method": "Plane-wave PAW DFT in our DFT code, with static nuclei, in a neutral periodic cell of 32 formula units, Hf15Zr15La2O62F2. Structures were searched with the learned potential PET-MAD, which also proposed the steps, and relaxed on r²SCAN+rVV10's forces at the k-point (¼, ¼, ¼). Values in r²SCAN, PBEsol and LDA are each relaxed again in that functional, on its own lattice, and HSE06's are single points on the r²SCAN+rVV10 structures. Energies, gaps and charges are taken on four k-points that include Γ, after a search for lower electronic states, which also tries spin in the main method, and in the others if the gap is narrow. A gap is between the last filled and the first empty level there, a defect's included. The smooth cutoff is centred at 570 eV, or 510 eV in HSE06. The cell's edges are free and its angles held, but for the monoclinic phase's own. The polar phase's long axis is a, its polar and spacer layers alternate along b, and its polar axis is c. Space groups are those of the pure oxides. Each phase was tested for a plateau by relaxing its atoms further, towards 0.001 eV/Å, and then its cell if they moved, and any fall of over 0.5 meV per formula unit was kept. The cations are in one fixed quasi-random arrangement. Coordinations are Hoppe's effective ones, with their weighted bond lengths. PET-MAD tried each compensating vacancy or guest anion on each site in turn, separately in each stress-free phase. The search for the tetragonal phase leans against forms in which Hf and Zr lose their eighth bond, and of two searches for a sevenfold phase, one that keeps it whole is preferred to one that half collapses. Two cells' levels are lined up by the mean electrostatic potential at their O atoms. There is no vibrational, surface or interface energy.", "known_errors": ["The checks against measurements give mean differences, for r²SCAN+rVV10 unless another method is named. Our marks were set beforehand. A value's is in brackets, and changes between compositions or stresses have to be within 50% of their size, with 80% going the right way.", "The polar phase's lattice constants, against measured ones of HfO2 with Ce, Y or Zr and of ZrO2: 0.6% off on 16 values (mark 1%). This met our marks.", "The HSE06 gap, against a film of Hf0.5Zr0.5O2: 6% too high on 1 value (mark 10%). This met our marks.", "The tetragonal phase's energy over the monoclinic's at 0 K, against the heats of that change in hot HfO2 and ZrO2: 28% too high on 2 values (mark 30%); the change is 98% off. This missed our marks.", "Whether the dopants with which one lab found a high remanent polarisation (Y, La, Sr, Ba, Nd, Sm and Er) favour polar over monoclinic HfO2, at 6.25%, more than those with a low one (Al, Ga, In, Mg, Co and Ni): 42 of 42 pairs go the right way. This met our marks. The order within either group wasn't tested.", "Which way HfO2's phases move with more Y, Sr, Ba, Mg or Ce, against experiment: 5 of 6 go the right way. This met our marks. The wrong one is Mg's.", "Other dopants weren't checked, nor the effects of vacancies or strain.", "VASP's r²SCAN+rVV10 differs by 6% on 23 energies (of 36 meV per formula unit on average).", "In undoped crystals, on 33 energies (of 47 meV per formula unit on average), the differences from the RPA are 6% for r²SCAN+rVV10, 33% for r²SCAN, 13% for PBEsol, 35% for LDA and 50% for HSE06.", "A doped cell's stress-free phases are searched twice, the second time harder. So a lower form may remain.", "Another quasi-random arrangement of the dopants changed 84 energies between phases by 24% on average, and 28 meV per formula unit at most."], "doubts": ["Some of these results are doubtful; see the notes after them."], "energy_over_the_polar_phase_meV_per_formula_unit": {"monoclinic (P2₁/c)": {"r²SCAN+rVV10": -20.5, "r²SCAN": -37.6, "PBEsol": -38.4, "LDA": -24.7, "HSE06": -49.0, "methods_agree_on_the_sign": "yes"}, "antipolar orthorhombic (Pbca)": {"r²SCAN+rVV10": -9.2, "r²SCAN": -5.2, "PBEsol": -8.0, "LDA": -9.9, "HSE06": -3.5, "methods_agree_on_the_sign": "yes"}, "tetragonal (P4₂/nmc)": {"r²SCAN+rVV10": 41.5, "r²SCAN": 41.7, "PBEsol": 37.1, "LDA": 25.4, "HSE06": 42.7, "methods_agree_on_the_sign": "yes"}, "non-polar orthorhombic (Pbcn)": {"r²SCAN+rVV10": 77.2, "r²SCAN": 38.6, "PBEsol": 74.6, "HSE06": 14.9, "methods_agree_on_the_sign": "yes among these, but there is no value in LDA"}}, "lowest_of_these": {"r²SCAN+rVV10": "monoclinic", "r²SCAN": "monoclinic", "PBEsol": "monoclinic", "LDA": "monoclinic", "HSE06": "monoclinic"}, "r²SCAN+rVV10_over_the_polar_phase_in_two_other_quasi_random_arrangements_searched_once_meV_per_formula_unit": [{"monoclinic": -27.7, "antipolar": -16.1, "tetragonal": 56.1, "Pbcn": 78.6}, {"monoclinic": -22.2, "antipolar": -12.6, "tetragonal": 33.6, "Pbcn": 72.8}], "changes": {"from": "Hf0.5Zr0.5O2, stress-free", "the monoclinic (P2₁/c) phase's energy over the polar phase's, in meV per formula unit": {"r²SCAN+rVV10": 18.4, "r²SCAN": 18.1, "PBEsol": 18.0, "LDA": 19.5, "HSE06": 16.6, "methods_agree_on_the_sign": "yes"}, "the antipolar orthorhombic (Pbca) phase's energy over the polar phase's, in meV per formula unit": {"r²SCAN+rVV10": 7.6, "r²SCAN": 7.8, "PBEsol": 6.0, "LDA": 6.0, "HSE06": 7.0, "methods_agree_on_the_sign": "yes"}, "the tetragonal (P4₂/nmc) phase's energy over the polar phase's, in meV per formula unit": {"r²SCAN+rVV10": -12.4, "r²SCAN": -14.7, "PBEsol": -13.4, "LDA": -13.8, "HSE06": -11.5, "methods_agree_on_the_sign": "yes"}, "the non-polar orthorhombic (Pbcn) phase's energy over the polar phase's, in meV per formula unit": {"r²SCAN+rVV10": -11.1, "r²SCAN": -7.9, "PBEsol": -10.9, "HSE06": -4.6, "methods_agree_on_the_sign": "yes among these, but there is no value in LDA"}, "the polar phase's gap, in eV": {"r²SCAN+rVV10": -0.05, "r²SCAN": -0.04, "PBEsol": -0.04, "LDA": -0.05, "HSE06": -0.05, "methods_agree_on_the_sign": "yes"}, "the polar phase's last filled and first empty levels, in eV": {"HSE06": [-0.03, -0.07]}}, "phases": {"polar orthorhombic (Pca2₁)": {"search": "PET-MAD relaxed 171 starts, of which 171 kept this phase, and r²SCAN+rVV10 refined 18.", "r²SCAN+rVV10": {"a_b_c_A": [5.289, 5.084, 5.11], "volume_per_cation_site_A3": 34.35, "by_element": {"La": {"coordination": 6.9, "bond_A": 2.371, "bader_charge_e": 2.17}, "Hf": {"coordination": 6.7, "bond_A": 2.136, "bader_charge_e": 2.73}, "Zr": {"coordination": 6.6, "bond_A": 2.145, "bader_charge_e": 2.69}, "O": {"coordination": 3.3, "bond_A": 2.145, "bader_charge_e": -1.35}, "F": {"coordination": 2.8, "bond_A": 2.207, "bader_charge_e": -0.81}}, "mean_anion_shifts_from_fluorite_A": {"tetragonal_along_a": 0.354, "polar_along_c": 0.276, "antipolar_along_c": 0.273}, "rms_shift_from_the_pure_phase_A": 0.12}, "r²SCAN": {"a_b_c_A": [5.308, 5.094, 5.126]}, "PBEsol": {"a_b_c_A": [5.279, 5.078, 5.103]}, "LDA": {"a_b_c_A": [5.231, 5.04, 5.061]}, "gap_eV": {"r²SCAN+rVV10": 4.53, "r²SCAN": 4.54, "PBEsol": 3.99, "LDA": 4.0, "HSE06": 5.67}, "lowest_sites_found": [{"what": "F", "bonded_sites": ["Hf", "La", "Zr"], "nearest_dopant_A": 2.2}, {"what": "F", "bonded_sites": ["Hf", "La", "Zr"], "nearest_dopant_A": 2.0}]}, "monoclinic (P2₁/c)": {"search": "PET-MAD relaxed 171 starts, of which 171 kept this phase, and r²SCAN+rVV10 refined 18.", "r²SCAN+rVV10": {"a_b_c_A": [5.317, 5.166, 5.235], "angles_deg": [90.0, 90.0, 98.8], "volume_per_cation_site_A3": 35.53, "by_element": {"La": {"coordination": 6.7, "bond_A": 2.352, "bader_charge_e": 2.16}, "Hf": {"coordination": 6.6, "bond_A": 2.129, "bader_charge_e": 2.72}, "Zr": {"coordination": 6.7, "bond_A": 2.144, "bader_charge_e": 2.68}, "O": {"coordination": 3.4, "bond_A": 2.142, "bader_charge_e": -1.35}, "F": {"coordination": 2.7, "bond_A": 2.222, "bader_charge_e": -0.8}}}, "r²SCAN": {"a_b_c_A": [5.363, 5.191, 5.226], "angles_deg": [90.0, 90.0, 99.0]}, "PBEsol": {"a_b_c_A": [5.325, 5.167, 5.221], "angles_deg": [90.0, 90.0, 99.2]}, "LDA": {"a_b_c_A": [5.261, 5.12, 5.19], "angles_deg": [90.0, 90.0, 99.1]}, "gap_eV": {"r²SCAN+rVV10": 4.38, "r²SCAN": 4.42, "PBEsol": 3.83, "LDA": 3.82, "HSE06": 5.49}, "last_filled_and_first_empty_levels'_shifts_from_the_polar_phase_eV": {"HSE06": [0.0, -0.18]}, "lowest_sites_found": [{"what": "F", "bonded_sites": ["La", "Zr", "Zr"], "nearest_dopant_A": 2.1}, {"what": "F", "bonded_sites": ["Hf", "La", "Zr"], "nearest_dopant_A": 2.0}]}, "antipolar orthorhombic (Pbca)": {"search": "PET-MAD relaxed 171 starts, of which 171 kept this phase, and r²SCAN+rVV10 refined 18.", "r²SCAN+rVV10": {"a_b_c_A": [5.264, 5.062, 5.117], "volume_per_cation_site_A3": 34.08, "by_element": {"La": {"coordination": 7.0, "bond_A": 2.371, "bader_charge_e": 2.16}, "Hf": {"coordination": 6.8, "bond_A": 2.14, "bader_charge_e": 2.73}, "Zr": {"coordination": 6.8, "bond_A": 2.149, "bader_charge_e": 2.69}, "O": {"coordination": 3.4, "bond_A": 2.148, "bader_charge_e": -1.35}, "F": {"coordination": 2.7, "bond_A": 2.228, "bader_charge_e": -0.81}}}, "r²SCAN": {"a_b_c_A": [5.275, 5.076, 5.132]}, "PBEsol": {"a_b_c_A": [5.256, 5.056, 5.11]}, "LDA": {"a_b_c_A": [5.215, 5.016, 5.066]}, "gap_eV": {"r²SCAN+rVV10": 4.37, "r²SCAN": 4.37, "PBEsol": 3.83, "LDA": 3.82, "HSE06": 5.5}, "last_filled_and_first_empty_levels'_shifts_from_the_polar_phase_eV": {"HSE06": [0.0, -0.17]}, "lowest_sites_found": [{"what": "F", "bonded_sites": ["La", "Zr", "Zr"], "nearest_dopant_A": 2.1}, {"what": "F", "bonded_sites": ["La", "Zr", "Zr"], "nearest_dopant_A": 2.1}]}, "tetragonal (P4₂/nmc)": {"search": "PET-MAD relaxed 187 starts, of which 170 kept this phase, and r²SCAN+rVV10 refined 18.", "r²SCAN+rVV10": {"a_b_c_A": [5.219, 5.103, 5.122], "volume_per_cation_site_A3": 34.1, "by_element": {"La": {"coordination": 7.8, "bond_A": 2.417, "bader_charge_e": 2.15}, "Hf": {"coordination": 6.6, "bond_A": 2.139, "bader_charge_e": 2.74}, "Zr": {"coordination": 6.6, "bond_A": 2.151, "bader_charge_e": 2.7}, "O": {"coordination": 3.3, "bond_A": 2.154, "bader_charge_e": -1.36}, "F": {"coordination": 2.6, "bond_A": 2.219, "bader_charge_e": -0.81}}, "rms_shift_from_the_pure_phase_A": 0.17, "share_of_Hf_and_Zr_with_eight_bonds_of_those_that_vacancies_allow": 0.83}, "r²SCAN": {"a_b_c_A": [5.261, 5.132, 5.144]}, "PBEsol": {"a_b_c_A": [5.203, 5.095, 5.113]}, "LDA": {"a_b_c_A": [5.133, 5.054, 5.077]}, "gap_eV": {"r²SCAN+rVV10": 4.75, "r²SCAN": 4.7, "PBEsol": 4.21, "LDA": 4.17, "HSE06": 5.91}, "last_filled_and_first_empty_levels'_shifts_from_the_polar_phase_eV": {"HSE06": [-0.13, 0.11]}, "lowest_sites_found": [{"what": "F", "bonded_sites": ["Hf", "Hf", "Zr", "Zr"], "nearest_dopant_A": 4.2}, {"what": "F", "bonded_sites": ["Hf", "Hf", "Hf", "Zr"], "nearest_dopant_A": 4.2}]}, "non-polar orthorhombic (Pbcn)": {"search": "PET-MAD relaxed 171 starts, of which 171 kept this phase, and r²SCAN+rVV10 refined 18.", "r²SCAN+rVV10": {"a_b_c_A": [5.683, 5.024, 5.217], "volume_per_cation_site_A3": 37.23, "by_element": {"La": {"coordination": 6.2, "bond_A": 2.374, "bader_charge_e": 2.2}, "Hf": {"coordination": 5.8, "bond_A": 2.084, "bader_charge_e": 2.73}, "Zr": {"coordination": 5.7, "bond_A": 2.093, "bader_charge_e": 2.7}, "O": {"coordination": 2.8, "bond_A": 2.092, "bader_charge_e": -1.36}, "F": {"coordination": 2.6, "bond_A": 2.254, "bader_charge_e": -0.82}}}, "r²SCAN": {"a_b_c_A": [5.747, 5.012, 5.248]}, "PBEsol": {"a_b_c_A": [5.696, 5.01, 5.216]}, "gap_eV": {"r²SCAN+rVV10": 5.02, "r²SCAN": 5.0, "PBEsol": 4.47, "HSE06": 6.17}, "last_filled_and_first_empty_levels'_shifts_from_the_polar_phase_eV": {"HSE06": [-0.28, 0.22]}, "lowest_sites_found": [{"what": "F", "bonded_sites": ["La", "Zr", "Zr"], "nearest_dopant_A": 2.1}, {"what": "F", "bonded_sites": ["Hf", "La", "Zr"], "nearest_dopant_A": 2.1}]}}, "r²SCAN+rVV10_structure_of_the_polar_phase": {"cell_A": [[10.578, 0.0, 0.0], [0.0, 10.168, 0.0], [0.0, 0.0, 10.22]], "fractional_positions": {"La": "0.0056 0.9994 0.9996; 0.2393 0.5103 0.2546", "Hf": "0.0153 0.0109 0.4995; 0.9813 0.2429 0.7506; 0.0147 0.5087 0.5073; 0.9759 0.7298 0.2549; 0.2658 0.2440 0.5060; 0.2656 0.7473 0.5041; 0.4957 0.2371 0.2509; 0.4854 0.2427 0.7525; 0.5156 0.5097 0.9967; 0.5142 0.5127 0.4986; 0.4863 0.7469 0.2495; 0.7335 0.0099 0.7484; 0.7630 0.2457 0.0007; 0.7664 0.2437 0.5013; 0.7652 0.7346 0.9950", "Zr": "0.9817 0.2455 0.2539; 0.0126 0.5081 0.9967; 0.9842 0.7383 0.7455; 0.2485 0.0149 0.2591; 0.2342 0.0087 0.7439; 0.2628 0.2319 0.9880; 0.2347 0.5077 0.7512; 0.2664 0.7409 0.9969; 0.5184 0.0055 0.9981; 0.5176 0.0103 0.5018; 0.4855 0.7414 0.7494; 0.7387 0.0090 0.2490; 0.7295 0.5088 0.2497; 0.7316 0.5066 0.7462; 0.7645 0.7461 0.5005", "O": "0.1472 0.1405 0.1311; 0.1164 0.1469 0.3764; 0.1315 0.1456 0.6221; 0.1233 0.1532 0.8653; 0.0554 0.4058 0.1732; 0.1740 0.4069 0.4545; 0.0606 0.4142 0.6903; 0.1867 0.4110 0.9399; 0.1174 0.6666 0.1201; 0.1083 0.6513 0.3856; 0.1370 0.6437 0.6261; 0.1167 0.6382 0.8720; 0.1866 0.9172 0.4393; 0.0651 0.9099 0.6779; 0.1937 0.9016 0.9154; 0.3938 0.1054 0.1262; 0.3703 0.1187 0.3757; 0.3862 0.1105 0.6240; 0.3681 0.1021 0.8717; 0.4222 0.3551 0.4156; 0.3153 0.3369 0.6840; 0.4313 0.3407 0.9288; 0.3945 0.6190 0.1188; 0.3755 0.6261 0.3855; 0.3836 0.6058 0.6274; 0.3677 0.6047 0.8743; 0.3145 0.8456 0.1772; 0.4293 0.8572 0.4195; 0.3219 0.8428 0.6746; 0.4385 0.8389 0.9272; 0.6358 0.1451 0.1264; 0.6182 0.1469 0.3768; 0.6363 0.1466 0.6270; 0.6127 0.1428 0.8760; 0.5568 0.4104 0.1761; 0.6767 0.4088 0.4294; 0.5627 0.4083 0.6758; 0.6780 0.4074 0.9263; 0.6351 0.6439 0.1246; 0.6149 0.6478 0.3745; 0.6325 0.6439 0.6238; 0.6167 0.6431 0.8743; 0.5741 0.9085 0.1776; 0.6825 0.9112 0.4267; 0.5682 0.9101 0.6771; 0.6887 0.9087 0.9270; 0.8763 0.1195 0.1350; 0.8654 0.1078 0.3802; 0.8849 0.1074 0.6249; 0.8543 0.1180 0.8678; 0.8081 0.3454 0.1787; 0.9276 0.3458 0.4295; 0.8165 0.3424 0.6754; 0.9320 0.3372 0.9307; 0.8774 0.6044 0.1246; 0.8635 0.6078 0.3738; 0.8816 0.6078 0.6229; 0.8619 0.5927 0.8728; 0.8317 0.8493 0.1663; 0.9294 0.8450 0.4260; 0.8161 0.8438 0.6754; 0.9270 0.8151 0.9173", "F": "0.0700 0.9112 0.2165; 0.3227 0.3203 0.1709"}}, "notes_on_the_results": {"doubts": ["Of the Hf and Zr that could have eight bonds in the tetragonal cell, fewer keep them in r²SCAN (40%) than in r²SCAN+rVV10 (83%). So that cell has distorted there, and part of the difference between the functionals is one of structure.", "In LDA, the Pbcn phase relaxed to a structure nearer to the polar phase. It ended 0.12 Å rms from the pure polar phase, with 0 atoms over 0.7 Å from its sites, and 5% of the way to another variant of it."]}, "run_times": ["one phase's search with PET-MAD, and its r²SCAN+rVV10 relaxations in our DFT code, 20 runs (96 atoms): 492 to 5,680 s each on 8 vCPUs (AMD EPYC, AMD EPYC 9755, Intel Xeon).", "tighter r²SCAN+rVV10 relaxations of the phases in our DFT code, 15 runs (96 atoms): 62 to 242 s each on 8 vCPUs (AMD EPYC, Intel Xeon).", "r²SCAN+rVV10 single points in our DFT code, with a search for lower electronic states and Bader charges (96 atoms): 2,472 s on 8 vCPUs (Intel Xeon).", "the phases, bands and saddle relaxed again in r²SCAN, in our DFT code, with steps from PET-MAD (96 atoms): 2,086 s on 8 vCPUs (Intel Xeon).", "tighter r²SCAN relaxations of the phases in our DFT code (96 atoms): 444 s on 8 vCPUs (Intel Xeon).", "r²SCAN single points in our DFT code, with a search for lower electronic states (96 atoms): 970 s on 8 vCPUs (Intel Xeon).", "the phases, bands and saddle relaxed again in PBEsol, in our DFT code, with steps from PET-MAD (96 atoms): 2,432 s on 8 vCPUs (AMD EPYC).", "tighter PBEsol relaxations of the phases in our DFT code (96 atoms): 229 s on 8 vCPUs (AMD EPYC).", "PBEsol single points in our DFT code, with a search for lower electronic states (96 atoms): 227 s on 8 vCPUs (Intel Xeon).", "the phases, bands and saddle relaxed again in LDA, in our DFT code, with steps from PET-MAD (96 atoms): 2,150 s on 8 vCPUs (Intel Xeon).", "tighter LDA relaxations of the phases in our DFT code (96 atoms): 369 s on 8 vCPUs (Intel Xeon).", "LDA single points in our DFT code, with a search for lower electronic states (96 atoms): 192 s on 8 vCPUs (Intel Xeon).", "HSE06 single points in our DFT code, with a search for lower electronic states, 2 runs (96 atoms): 81 to 105 s each on one H100.", "r²SCAN+rVV10 single points in our DFT code, with a search for lower electronic states, 3 runs (96 atoms): 218 to 273 s each on 8 vCPUs (AMD EPYC, Intel Xeon)."]}